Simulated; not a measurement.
{"subject": "A step of wet etching: the Ge–O bond of Ge(OH)₃–OGe(OH)₃, attacked in water by oxalic acid, with 3 further water molecules", "context": "The cluster is a free molecule that stands for one site of GeO₂, with no lattice to hold it. The etchant is met in oxalic acid. Clusters and etchants are crossed systematically, so this needn't be a workable etch, and one step's rate isn't a film's etch rate.", "cluster_smiles": "[OH][Ge]([OH])([OH])[O:2][Ge:1]([OH])([OH])[OH]", "etchant_smiles": "[OH:3]C(=O)C(O)=O", "numbered_atoms": "1 is the centre, 2 leaves it, and 3 or an atom like it attacks. Protons on N, O, S and halogens are free to move, so the names are of the starting forms.", "total_charge": 0, "method": {"search": "A learned potential (OrbMol-v2), with a correction for the solvent that we fitted to DFT, searched at random for the complexes, intermediates and saddles, with protons passing directly or by way of the other molecules. It kept only paths on which the named etchant breaks the named bond, though a water may bind the centre too, and which leave the cluster's other bonds whole. So an attack by another of the molecules, on another bond or on a capping group may be faster. Most of that search ran on a quicker network that we taught to copy the potential, which then refined the lowest. All structures are closed shells, so no path by way of radicals, or of the solid's own electrons and holes, was searched.", "structures_and_vibrations": "B3LYP-D4 in PySCF, in a C-PCM continuum of water with SMD's radii (but at least 2 Å for metals), then converged the lowest candidates, followed each saddle downhill to both its ends by relaxations in short steps, and gave the vibrations, by differences of its forces. Its basis is def2-SVP on H to F, and def2-TZVP on heavier atoms without the main groups' f functions, with diffuse functions on N, chalcogens and halogens. Every structure, vibration and energy here is from DFT or beyond. ", "energies": "Final energies are single points by PySCF, in the def2-TZVPD basis with density fitting, in SMD's continuum of water at 25 °C, with SMD18's radii for Br and I and at least 2 Å for each metal. Elements past Kr have def2's scalar-relativistic core potentials, and there is no other relativity, no spin–orbit coupling and no counterpoise correction. The second continuum is C-PCM, with 1.2 times the van der Waals radii (1.32 Å for H, and at least 2.4 Å for metals) and no surface tensions. The values in a vacuum are on the same structures. There most ions with two or more negative charges don't bind their last electrons, which only the basis holds in. CCSD(T) is a composite estimate of its basis limit in a vacuum, with ωB97M-V's solvation energy added: Hartree–Fock in quadruple zeta, MP2's correlation extrapolated from triple and quadruple zeta (both by PySCF), and Psi4's DLPNO-CCSD(T) less its local MP2 in triple zeta, with its normal cut-offs, but for a tight one on pairs and looser ones on triples. The bases are jun-cc-pV(n+d)Z for H, B to F and Al to Cl, cc-pwCVnZ for the d block, and aug-cc-pwCVnZ less its highest diffuse shell for the heavier p block, with core potentials from Cu on. The d block's outer cores and the heavier p block's d shells are correlated, and other cores are frozen. On 14 small reactions of ours, the local approximation was 0.014 eV (0.6% of their mean size) from canonical CCSD(T) on average, and at most 0.04 eV (3%), and bound every complex a little too weakly.", "charges_and_bond_orders": "Charges, Wiberg's bond orders (both in intrinsic atomic orbitals) and frontier levels are ωB97M-V's in SMD. Atoms are numbered by their lines in that point's own structure, and angles are in degrees.", "free_energies": "A free energy adds to each method's energy the zero-point and thermal terms of a rigid rotor and harmonic oscillator, with Grimme's free-rotor entropy for soft modes, at 1 mol/L. Each state is the lowest arrangement that was found for it, with no symmetry number or entropy of conformers, so values are for one bond. Changes of conformer and of hydrogen bonds, the moves of protons away from an intermediate's centre or within the reactants' and products' complexes, and a metal's uptake of water are all taken to be fast.", "barriers_and_rates": "The barrier is the largest rise in free energy along the path, from the separate reactants, their complex, or any intermediate that is reached before that rise's top. B3LYP-D4, with estimated thermal terms, judges which minima off the path are so reached. But where such a minimum seemed deep enough to raise the barrier, and its way in lay within about 30 kJ/mol of that top, ωB97M-V at 25 °C settles it for all methods. Every method's barrier is along the path that is lowest by ωB97M-V, which needn't be its own lowest. Rates are Eyring's, with no tunnelling or recrossing. The continuum is that of pure water at 25 °C at every temperature, which is a rough stand-in for a hot or concentrated bath, and its own entropy is counted in the energy. Bringing molecules together costs a gas's entropy here, so a barrier from the separate reactants probably grows too fast with temperature, by roughly 15 kJ/mol in 100 K, and these rates give no reliable activation energy."}, "known_errors": "These calculations missed their check against measurements, in every method. On 31 measured rates of molecules in water, ωB97M-V's barriers are 13 kJ/mol (17%) off on average, which is over a hundredfold in rate. It orders 49 of 53 clearly different pairs of molecules' rates rightly, but its differences are about as far off as the measured ones are large. Against 19 etch rates of Si, Ge and their compounds, each taken as one site's barrier, it's 27 kJ/mol (30%) off, and orders only 16 of 21 clear pairs rightly, so it doesn't predict selectivities. Its 22 activation energies are 30 kJ/mol (51%) too low on average. No molecule tested an oxidation, fluoride's attack on Si, or any bond of Si or Ge but Si–O, and nothing tested HfO₂, ZrO₂, a low-k film or any III–V compound but AlN. In our own tests, three new searches in place of the one, with an earlier and less thorough way of following them up, moved 102 barriers by 4 kJ/mol (6%) on average, 13 of them by over 10, and by at most 26. Converging and vibrating the structures again in a triple-zeta basis on every atom moved 21 smaller cases' barriers by 1.2 kJ/mol (1.4%) on average, and by at most 4. The forces leave out the grid's response. Adding it, on a finer grid, moved 34 structures' free energies by 0.3 kJ/mol on average (0.4% of a typical barrier), and by at most 3.", "separate_reactants": {"about": "The zero of every level is the cluster alone at 1 mol/L, and the etchant together with its waters at 1 mol/L, each in the continuum.", "cluster": {"centre": "Ge6", "centre's_charge": 1.8, "centre's_neighbours": [{"atoms": "Ge6–O5", "group": "O(Ge), which leaves", "length_ang": 1.78, "bond_order": 0.73, "charge": -0.94, "hydrogen_bonds_accepted": 0}, {"atoms": "Ge6–O7", "group": "OH", "length_ang": 1.769, "bond_order": 0.79, "charge": -0.87, "hydrogen_bonds_accepted": 0, "angle_from_the_leaving_atom": 110}, {"atoms": "Ge6–O8", "group": "OH", "length_ang": 1.774, "bond_order": 0.78, "charge": -0.88, "hydrogen_bonds_accepted": 0, "angle_from_the_leaving_atom": 110}, {"atoms": "Ge6–O9", "group": "OH", "length_ang": 1.768, "bond_order": 0.79, "charge": -0.87, "hydrogen_bonds_accepted": 0, "angle_from_the_leaving_atom": 111}], "highest_filled_eV": -11.494, "lowest_empty_eV": 0.254}, "etchant_with_its_waters": {"molecules": "C₂H₂O₄ + 3 H₂O", "highest_filled_eV": -10.812, "imaginary_modes_counted_as_real_per_cm": ["71i"]}}, "mechanism": "associative: the centre takes a new group, and the bond breaks afterwards", "lowest_path_found": [{"point": "the reactants' complex", "molecules": "Ge₂H₆O₇ + C₂HO₄⁻ + H₃O⁺ + 2 H₂O", "free_energy_at_25_C_kJ_per_mol": {"ωB97M-V": 26.3, "PBE0-D3(BJ)": 13.1, "r²SCAN-D4": 11.1, "LC-ωPBE-D3(BJ)": 26.9, "ωB97M-V in C-PCM": 44.5}, "energy_without_thermal_terms_by_ωB97M-V_kJ_per_mol": -56.7, "centre": "Ge6", "centre's_charge": 1.81, "centre's_neighbours": [{"atoms": "Ge6–O5", "group": "O(Ge), which leaves", "length_ang": 1.764, "bond_order": 0.77, "charge": -0.93, "hydrogen_bonds_accepted": 0}, {"atoms": "Ge6–O7", "group": "OH", "length_ang": 1.759, "bond_order": 0.8, "charge": -0.84, "hydrogen_bonds_accepted": 1, "angle_from_the_leaving_atom": 111}, {"atoms": "Ge6–O8", "group": "OH", "length_ang": 1.769, "bond_order": 0.79, "charge": -0.86, "hydrogen_bonds_accepted": 0, "angle_from_the_leaving_atom": 107}, {"atoms": "Ge6–O9", "group": "OH", "length_ang": 1.789, "bond_order": 0.71, "charge": -0.82, "hydrogen_bonds_accepted": 1, "angle_from_the_leaving_atom": 111}]}, {"point": "saddle 1", "what": "Between the two ends of its descents, Ge6–O10 forms.", "unstable_mode_per_cm": "75i", "that_mode_mostly_changes": ["Ge6–O10"], "free_energy_at_25_C_kJ_per_mol": {"ωB97M-V": 54.0, "PBE0-D3(BJ)": 49.3, "r²SCAN-D4": 43.1, "LC-ωPBE-D3(BJ)": 59.7, "ωB97M-V in C-PCM": 69.6}, "energy_without_thermal_terms_by_ωB97M-V_kJ_per_mol": -31.4, "centre": "Ge6", "centre's_charge": 1.75, "centre's_neighbours": [{"atoms": "Ge6–O5", "group": "O(Ge), which leaves", "length_ang": 1.784, "bond_order": 0.72, "charge": -0.93, "hydrogen_bonds_accepted": 0}, {"atoms": "Ge6–O7", "group": "OH", "length_ang": 1.787, "bond_order": 0.74, "charge": -0.83, "hydrogen_bonds_accepted": 1, "angle_from_the_leaving_atom": 114}, {"atoms": "Ge6–O8", "group": "OH", "length_ang": 1.806, "bond_order": 0.7, "charge": -0.86, "hydrogen_bonds_accepted": 1, "angle_from_the_leaving_atom": 101}, {"atoms": "Ge6–O9", "group": "OH", "length_ang": 1.771, "bond_order": 0.8, "charge": -0.86, "hydrogen_bonds_accepted": 0, "angle_from_the_leaving_atom": 114}, {"atoms": "Ge6–O10", "group": "O(C)", "length_ang": 2.491, "bond_order": 0.16, "charge": -0.67, "hydrogen_bonds_accepted": 0, "angle_from_the_leaving_atom": 85}]}, {"point": "intermediate 1", "what": "an adduct", "molecules": "Ge₂C₂H₇O₁₁⁻ + H₃O⁺ + 2 H₂O", "free_energy_at_25_C_kJ_per_mol": {"ωB97M-V": 33.1, "PBE0-D3(BJ)": 32.3, "r²SCAN-D4": 22.7, "LC-ωPBE-D3(BJ)": 37.0, "ωB97M-V in C-PCM": 41.6}, "energy_without_thermal_terms_by_ωB97M-V_kJ_per_mol": -43.9, "centre": "Ge6", "centre's_charge": 1.74, "centre's_neighbours": [{"atoms": "Ge6–O5", "group": "O(Ge), which leaves", "length_ang": 1.79, "bond_order": 0.69, "charge": -0.93, "hydrogen_bonds_accepted": 0}, {"atoms": "Ge6–O7", "group": "OH", "length_ang": 1.799, "bond_order": 0.72, "charge": -0.83, "hydrogen_bonds_accepted": 1, "angle_from_the_leaving_atom": 123}, {"atoms": "Ge6–O8", "group": "OH", "length_ang": 1.865, "bond_order": 0.59, "charge": -0.82, "hydrogen_bonds_accepted": 1, "angle_from_the_leaving_atom": 98}, {"atoms": "Ge6–O9", "group": "OH", "length_ang": 1.787, "bond_order": 0.76, "charge": -0.87, "hydrogen_bonds_accepted": 0, "angle_from_the_leaving_atom": 115}, {"atoms": "Ge6–O10", "group": "O(C)", "length_ang": 2.073, "bond_order": 0.37, "charge": -0.63, "hydrogen_bonds_accepted": 0, "angle_from_the_leaving_atom": 86}]}, {"point": "saddle 2", "what": "Between the two ends of its descents, H26 moves from O16 to O8.", "unstable_mode_per_cm": "588i", "that_mode_mostly_changes": ["O16–H26", "O8–H26"], "free_energy_at_25_C_kJ_per_mol": {"ωB97M-V": 29.9, "PBE0-D3(BJ)": 28.7, "r²SCAN-D4": 18.6, "LC-ωPBE-D3(BJ)": 32.5, "ωB97M-V in C-PCM": 35.8}, "energy_without_thermal_terms_by_ωB97M-V_kJ_per_mol": -42.3, "note": "By ωB97M-V, with the thermal terms, it lies under a neighbouring minimum, and so is no barrier from that side.", "centre": "Ge6", "centre's_charge": 1.74, "centre's_neighbours": [{"atoms": "Ge6–O5", "group": "O(Ge), which leaves", "length_ang": 1.783, "bond_order": 0.7, "charge": -0.93, "hydrogen_bonds_accepted": 0}, {"atoms": "Ge6–O7", "group": "OH", "length_ang": 1.793, "bond_order": 0.73, "charge": -0.83, "hydrogen_bonds_accepted": 1, "angle_from_the_leaving_atom": 123}, {"atoms": "Ge6–O8", "group": "OH₂", "length_ang": 1.915, "bond_order": 0.51, "charge": -0.75, "hydrogen_bonds_accepted": 0, "angle_from_the_leaving_atom": 97}, {"atoms": "Ge6–O9", "group": "OH", "length_ang": 1.783, "bond_order": 0.77, "charge": -0.87, "hydrogen_bonds_accepted": 0, "angle_from_the_leaving_atom": 116}, {"atoms": "Ge6–O10", "group": "O(C)", "length_ang": 2.019, "bond_order": 0.41, "charge": -0.63, "hydrogen_bonds_accepted": 0, "angle_from_the_leaving_atom": 88}], "other_changing_bonds": [{"atoms": "O8–H26", "length_ang": 1.203, "bond_order": 0.42}, {"atoms": "O16–H26", "length_ang": 1.214, "bond_order": 0.41}]}, {"point": "intermediate 2", "what": "an adduct", "molecules": "Ge₂C₂H₈O₁₁ + 3 H₂O", "free_energy_at_25_C_kJ_per_mol": {"ωB97M-V": 16.3, "PBE0-D3(BJ)": 20.7, "r²SCAN-D4": 12.3, "LC-ωPBE-D3(BJ)": 22.4, "ωB97M-V in C-PCM": 22.0}, "energy_without_thermal_terms_by_ωB97M-V_kJ_per_mol": -63.3, "centre": "Ge6", "centre's_charge": 1.74, "centre's_neighbours": [{"atoms": "Ge6–O5", "group": "O(Ge), which leaves", "length_ang": 1.779, "bond_order": 0.71, "charge": -0.94, "hydrogen_bonds_accepted": 0}, {"atoms": "Ge6–O7", "group": "OH", "length_ang": 1.781, "bond_order": 0.76, "charge": -0.86, "hydrogen_bonds_accepted": 0, "angle_from_the_leaving_atom": 122}, {"atoms": "Ge6–O8", "group": "OH₂", "length_ang": 1.969, "bond_order": 0.44, "charge": -0.7, "hydrogen_bonds_accepted": 0, "angle_from_the_leaving_atom": 95}, {"atoms": "Ge6–O9", "group": "OH", "length_ang": 1.781, "bond_order": 0.77, "charge": -0.87, "hydrogen_bonds_accepted": 0, "angle_from_the_leaving_atom": 116}, {"atoms": "Ge6–O10", "group": "O(C)", "length_ang": 1.99, "bond_order": 0.43, "charge": -0.63, "hydrogen_bonds_accepted": 0, "angle_from_the_leaving_atom": 90}]}, {"point": "saddle 3", "what": "Between the two ends of its descents, Ge6–O10 forms and H29 moves from O10 to O18.", "unstable_mode_per_cm": "560i", "that_mode_mostly_changes": ["O18–H29", "O10–H29"], "free_energy_at_25_C_kJ_per_mol": {"ωB97M-V": 40.1, "PBE0-D3(BJ)": 43.8, "r²SCAN-D4": 29.8, "LC-ωPBE-D3(BJ)": 46.1, "ωB97M-V in C-PCM": 42.4}, "energy_without_thermal_terms_by_ωB97M-V_kJ_per_mol": -31.9, "centre": "Ge6", "centre's_charge": 1.72, "centre's_neighbours": [{"atoms": "Ge6–O5", "group": "O(Ge), which leaves", "length_ang": 1.811, "bond_order": 0.66, "charge": -0.94, "hydrogen_bonds_accepted": 0}, {"atoms": "Ge6–O7", "group": "OH", "length_ang": 1.808, "bond_order": 0.73, "charge": -0.88, "hydrogen_bonds_accepted": 0, "angle_from_the_leaving_atom": 158}, {"atoms": "Ge6–O8", "group": "OH", "length_ang": 1.808, "bond_order": 0.69, "charge": -0.86, "hydrogen_bonds_accepted": 1, "angle_from_the_leaving_atom": 98}, {"atoms": "Ge6–O9", "group": "OH₂", "length_ang": 1.998, "bond_order": 0.41, "charge": -0.67, "hydrogen_bonds_accepted": 0, "angle_from_the_leaving_atom": 87}, {"atoms": "Ge6–O10", "group": "OH(C)", "length_ang": 2.389, "bond_order": 0.17, "charge": -0.55, "hydrogen_bonds_accepted": 0, "angle_from_the_leaving_atom": 75}, {"atoms": "Ge6–O14", "group": "O(C)", "length_ang": 1.937, "bond_order": 0.47, "charge": -0.62, "hydrogen_bonds_accepted": 0, "angle_from_the_leaving_atom": 91}], "other_changing_bonds": [{"atoms": "O10–H29", "length_ang": 1.197, "bond_order": 0.42}, {"atoms": "O18–H29", "length_ang": 1.219, "bond_order": 0.4}]}, {"point": "intermediate 3", "what": "an adduct", "molecules": "Ge₂C₂H₇O₁₁⁻ + H₃O⁺ + 2 H₂O", "free_energy_at_25_C_kJ_per_mol": {"ωB97M-V": 1.8, "PBE0-D3(BJ)": 4.8, "r²SCAN-D4": -10.4, "LC-ωPBE-D3(BJ)": 6.6, "ωB97M-V in C-PCM": 1.3}, "energy_without_thermal_terms_by_ωB97M-V_kJ_per_mol": -81.8, "centre": "Ge6", "centre's_charge": 1.7, "centre's_neighbours": [{"atoms": "Ge6–O5", "group": "O(Ge), which leaves", "length_ang": 1.817, "bond_order": 0.64, "charge": -0.94, "hydrogen_bonds_accepted": 0}, {"atoms": "Ge6–O7", "group": "OH", "length_ang": 1.832, "bond_order": 0.65, "charge": -0.85, "hydrogen_bonds_accepted": 1, "angle_from_the_leaving_atom": 94}, {"atoms": "Ge6–O8", "group": "OH", "length_ang": 1.87, "bond_order": 0.59, "charge": -0.82, "hydrogen_bonds_accepted": 1, "angle_from_the_leaving_atom": 93}, {"atoms": "Ge6–O9", "group": "OH₂", "length_ang": 2.063, "bond_order": 0.37, "charge": -0.69, "hydrogen_bonds_accepted": 0, "angle_from_the_leaving_atom": 88}, {"atoms": "Ge6–O10", "group": "O(C)", "length_ang": 1.976, "bond_order": 0.43, "charge": -0.61, "hydrogen_bonds_accepted": 1, "angle_from_the_leaving_atom": 92}, {"atoms": "Ge6–O14", "group": "O(C)", "length_ang": 1.951, "bond_order": 0.47, "charge": -0.62, "hydrogen_bonds_accepted": 0, "angle_from_the_leaving_atom": 172}]}, {"point": "saddle 4", "what": "Between the two ends of its descents, H31 moves from O17 to O5.", "unstable_mode_per_cm": "220i", "that_mode_mostly_changes": ["O5–H31", "O17–H31"], "free_energy_at_25_C_kJ_per_mol": {"ωB97M-V": 13.1, "PBE0-D3(BJ)": 19.2, "r²SCAN-D4": 0.6, "LC-ωPBE-D3(BJ)": 20.0, "ωB97M-V in C-PCM": 23.1}, "energy_without_thermal_terms_by_ωB97M-V_kJ_per_mol": -65.0, "centre": "Ge6", "centre's_charge": 1.7, "centre's_neighbours": [{"atoms": "Ge6–O5", "group": "O(Ge), which leaves", "length_ang": 1.886, "bond_order": 0.54, "charge": -0.86, "hydrogen_bonds_accepted": 1}, {"atoms": "Ge6–O7", "group": "OH", "length_ang": 1.843, "bond_order": 0.65, "charge": -0.86, "hydrogen_bonds_accepted": 1, "angle_from_the_leaving_atom": 91}, {"atoms": "Ge6–O8", "group": "OH", "length_ang": 1.807, "bond_order": 0.71, "charge": -0.89, "hydrogen_bonds_accepted": 0, "angle_from_the_leaving_atom": 94}, {"atoms": "Ge6–O9", "group": "OH₂", "length_ang": 2.1, "bond_order": 0.34, "charge": -0.68, "hydrogen_bonds_accepted": 0, "angle_from_the_leaving_atom": 88}, {"atoms": "Ge6–O10", "group": "O(C)", "length_ang": 1.957, "bond_order": 0.43, "charge": -0.61, "hydrogen_bonds_accepted": 0, "angle_from_the_leaving_atom": 87}, {"atoms": "Ge6–O14", "group": "O(C)", "length_ang": 1.952, "bond_order": 0.47, "charge": -0.62, "hydrogen_bonds_accepted": 0, "angle_from_the_leaving_atom": 169}], "other_changing_bonds": [{"atoms": "O5–H31", "length_ang": 1.284, "bond_order": 0.34}, {"atoms": "O17–H31", "length_ang": 1.144, "bond_order": 0.48}], "other_imaginary_modes_counted_as_real_per_cm": ["40i"]}, {"point": "intermediate 4", "what": "an adduct", "molecules": "Ge₂C₂H₈O₁₁ + 3 H₂O", "free_energy_at_25_C_kJ_per_mol": {"ωB97M-V": 7.7, "PBE0-D3(BJ)": 15.5, "r²SCAN-D4": -1.0, "LC-ωPBE-D3(BJ)": 15.6, "ωB97M-V in C-PCM": 11.5}, "energy_without_thermal_terms_by_ωB97M-V_kJ_per_mol": -76.2, "centre": "Ge6", "centre's_charge": 1.71, "centre's_neighbours": [{"atoms": "Ge6–O5", "group": "OH(Ge), which leaves", "length_ang": 1.963, "bond_order": 0.44, "charge": -0.79, "hydrogen_bonds_accepted": 0}, {"atoms": "Ge6–O7", "group": "OH", "length_ang": 1.837, "bond_order": 0.65, "charge": -0.86, "hydrogen_bonds_accepted": 1, "angle_from_the_leaving_atom": 90}, {"atoms": "Ge6–O8", "group": "OH", "length_ang": 1.801, "bond_order": 0.72, "charge": -0.88, "hydrogen_bonds_accepted": 0, "angle_from_the_leaving_atom": 94}, {"atoms": "Ge6–O9", "group": "OH₂", "length_ang": 2.047, "bond_order": 0.39, "charge": -0.68, "hydrogen_bonds_accepted": 0, "angle_from_the_leaving_atom": 86}, {"atoms": "Ge6–O10", "group": "O(C)", "length_ang": 1.933, "bond_order": 0.46, "charge": -0.61, "hydrogen_bonds_accepted": 0, "angle_from_the_leaving_atom": 86}, {"atoms": "Ge6–O14", "group": "O(C)", "length_ang": 1.938, "bond_order": 0.47, "charge": -0.62, "hydrogen_bonds_accepted": 0, "angle_from_the_leaving_atom": 167}]}, {"point": "saddle 5", "what": "Between the two ends of its descents, H23 moves from O8 to O16 and H27 moves from O16 to O17.", "unstable_mode_per_cm": "485i", "that_mode_mostly_changes": ["O16–H27", "O17–H27"], "free_energy_at_25_C_kJ_per_mol": {"ωB97M-V": 26.2, "PBE0-D3(BJ)": 26.6, "r²SCAN-D4": 12.2, "LC-ωPBE-D3(BJ)": 28.1, "ωB97M-V in C-PCM": 38.1}, "energy_without_thermal_terms_by_ωB97M-V_kJ_per_mol": -44.6, "centre": "Ge6", "centre's_charge": 1.7, "centre's_neighbours": [{"atoms": "Ge6–O5", "group": "OH(Ge), which leaves", "length_ang": 2.092, "bond_order": 0.34, "charge": -0.79, "hydrogen_bonds_accepted": 0}, {"atoms": "Ge6–O7", "group": "OH", "length_ang": 1.832, "bond_order": 0.67, "charge": -0.91, "hydrogen_bonds_accepted": 0, "angle_from_the_leaving_atom": 172}, {"atoms": "Ge6–O8", "group": "OH", "length_ang": 1.853, "bond_order": 0.6, "charge": -0.83, "hydrogen_bonds_accepted": 1, "angle_from_the_leaving_atom": 84}, {"atoms": "Ge6–O9", "group": "OH", "length_ang": 1.843, "bond_order": 0.63, "charge": -0.85, "hydrogen_bonds_accepted": 1, "angle_from_the_leaving_atom": 89}, {"atoms": "Ge6–O10", "group": "O(C)", "length_ang": 1.953, "bond_order": 0.46, "charge": -0.62, "hydrogen_bonds_accepted": 0, "angle_from_the_leaving_atom": 82}, {"atoms": "Ge6–O14", "group": "O(C)", "length_ang": 1.962, "bond_order": 0.45, "charge": -0.62, "hydrogen_bonds_accepted": 0, "angle_from_the_leaving_atom": 84}], "other_changing_bonds": [{"atoms": "O8–H23", "length_ang": 1.508, "bond_order": 0.2}, {"atoms": "O16–H23", "length_ang": 1.033, "bond_order": 0.64}, {"atoms": "O16–H27", "length_ang": 1.233, "bond_order": 0.4}, {"atoms": "O17–H27", "length_ang": 1.184, "bond_order": 0.44}]}, {"point": "intermediate 5", "what": "an adduct", "molecules": "Ge₂C₂H₇O₁₁⁻ + H₃O⁺ + 2 H₂O", "free_energy_at_25_C_kJ_per_mol": {"ωB97M-V": 17.7, "PBE0-D3(BJ)": 21.5, "r²SCAN-D4": 8.2, "LC-ωPBE-D3(BJ)": 21.9, "ωB97M-V in C-PCM": 32.4}, "energy_without_thermal_terms_by_ωB97M-V_kJ_per_mol": -62.0, "centre": "Ge6", "centre's_charge": 1.7, "centre's_neighbours": [{"atoms": "Ge6–O5", "group": "OH(Ge), which leaves", "length_ang": 2.101, "bond_order": 0.33, "charge": -0.79, "hydrogen_bonds_accepted": 0}, {"atoms": "Ge6–O7", "group": "OH", "length_ang": 1.83, "bond_order": 0.65, "charge": -0.85, "hydrogen_bonds_accepted": 1, "angle_from_the_leaving_atom": 88}, {"atoms": "Ge6–O8", "group": "OH", "length_ang": 1.863, "bond_order": 0.58, "charge": -0.8, "hydrogen_bonds_accepted": 1, "angle_from_the_leaving_atom": 84}, {"atoms": "Ge6–O9", "group": "OH", "length_ang": 1.828, "bond_order": 0.68, "charge": -0.91, "hydrogen_bonds_accepted": 0, "angle_from_the_leaving_atom": 176}, {"atoms": "Ge6–O10", "group": "O(C)", "length_ang": 1.959, "bond_order": 0.45, "charge": -0.63, "hydrogen_bonds_accepted": 0, "angle_from_the_leaving_atom": 82}, {"atoms": "Ge6–O14", "group": "O(C)", "length_ang": 1.967, "bond_order": 0.45, "charge": -0.62, "hydrogen_bonds_accepted": 0, "angle_from_the_leaving_atom": 84}]}, {"point": "saddle 6", "what": "Between the two ends of its descents, Ge6–O5 breaks.", "unstable_mode_per_cm": "30i", "that_mode_mostly_changes": ["O5–Ge6"], "free_energy_at_25_C_kJ_per_mol": {"ωB97M-V": 31.8, "PBE0-D3(BJ)": 31.8, "r²SCAN-D4": 20.7, "LC-ωPBE-D3(BJ)": 36.8, "ωB97M-V in C-PCM": 41.5}, "energy_without_thermal_terms_by_ωB97M-V_kJ_per_mol": -52.6, "centre": "Ge6", "centre's_charge": 1.74, "centre's_neighbours": [{"atoms": "Ge6–O5", "group": "OH(Ge), which leaves", "length_ang": 3.104, "bond_order": 0.04, "charge": -0.87, "hydrogen_bonds_accepted": 0}, {"atoms": "Ge6–O7", "group": "OH", "length_ang": 1.789, "bond_order": 0.75, "charge": -0.88, "hydrogen_bonds_accepted": 0, "angle_from_the_leaving_atom": 167}, {"atoms": "Ge6–O8", "group": "OH", "length_ang": 1.826, "bond_order": 0.67, "charge": -0.84, "hydrogen_bonds_accepted": 1, "angle_from_the_leaving_atom": 86}, {"atoms": "Ge6–O9", "group": "OH", "length_ang": 1.812, "bond_order": 0.7, "charge": -0.83, "hydrogen_bonds_accepted": 1, "angle_from_the_leaving_atom": 75}, {"atoms": "Ge6–O10", "group": "O(C)", "length_ang": 1.927, "bond_order": 0.49, "charge": -0.6, "hydrogen_bonds_accepted": 1, "angle_from_the_leaving_atom": 68}, {"atoms": "Ge6–O14", "group": "O(C)", "length_ang": 1.954, "bond_order": 0.47, "charge": -0.62, "hydrogen_bonds_accepted": 0, "angle_from_the_leaving_atom": 77}]}, {"point": "the products' complex", "molecules": "GeC₂H₃O₇⁻ + GeH₄O₄ + H₃O⁺ + 2 H₂O", "free_energy_at_25_C_kJ_per_mol": {"ωB97M-V": 7.7, "PBE0-D3(BJ)": 8.1, "r²SCAN-D4": -4.1, "LC-ωPBE-D3(BJ)": 14.3, "ωB97M-V in C-PCM": 19.4}, "energy_without_thermal_terms_by_ωB97M-V_kJ_per_mol": -78.0, "centre": "Ge6", "centre's_charge": 1.75, "centre's_neighbours": [{"atoms": "Ge6–O5", "group": "OH(Ge), which leaves", "length_ang": 3.711, "bond_order": 0, "charge": -0.83, "hydrogen_bonds_accepted": 1}, {"atoms": "Ge6–O7", "group": "OH", "length_ang": 1.779, "bond_order": 0.79, "charge": -0.86, "hydrogen_bonds_accepted": 0}, {"atoms": "Ge6–O8", "group": "OH", "length_ang": 1.797, "bond_order": 0.72, "charge": -0.83, "hydrogen_bonds_accepted": 1}, {"atoms": "Ge6–O9", "group": "OH", "length_ang": 1.841, "bond_order": 0.62, "charge": -0.83, "hydrogen_bonds_accepted": 1}, {"atoms": "Ge6–O10", "group": "O(C)", "length_ang": 2.011, "bond_order": 0.42, "charge": -0.62, "hydrogen_bonds_accepted": 0}, {"atoms": "Ge6–O14", "group": "O(C)", "length_ang": 1.872, "bond_order": 0.54, "charge": -0.61, "hydrogen_bonds_accepted": 0}]}], "barrier": {"at_25_C_kJ_per_mol": {"ωB97M-V": 54.0, "PBE0-D3(BJ)": 49.3, "r²SCAN-D4": 43.1, "LC-ωPBE-D3(BJ)": 59.7, "ωB97M-V in C-PCM": 69.6}, "range_over_the_methods_kJ_per_mol": 26.5, "that_range_as_percent_of_ωB97M-V's_barrier": 49, "by_ωB97M-V_it_runs": "from the separate reactants to saddle 1", "its_parts_by_ωB97M-V_kJ_per_mol": {"energy_in_a_vacuum": -21.2, "the_continuum": -10.2, "zero_point_energy": 17.1, "thermal_enthalpy": -8.0, "minus_T_times_entropy": 76.3}, "the_same_rise_by_the_structures'_B3LYP-D4_kJ_per_mol": 34.8}, "rates": [{"celsius": 25, "barrier_by_ωB97M-V_kJ_per_mol": 54.0, "log10_of_the_rate_per_second_with_1_mol_per_L_of_etchant": {"ωB97M-V": 3.3, "PBE0-D3(BJ)": 4.2, "r²SCAN-D4": 5.2, "LC-ωPBE-D3(BJ)": 2.3, "ωB97M-V in C-PCM": 0.6}, "log10_of_the_dilute_rate_constant_from_the_separate_reactants_by_ωB97M-V_L_per_mol_s": 3.3}, {"celsius": 80, "barrier_by_ωB97M-V_kJ_per_mol": 67.8, "log10_of_the_rate_per_second_with_1_mol_per_L_of_etchant": {"ωB97M-V": 2.8, "PBE0-D3(BJ)": 3.5, "r²SCAN-D4": 4.5, "LC-ωPBE-D3(BJ)": 2.0, "ωB97M-V in C-PCM": 0.5}}], "another_path": {"mechanism": "associative: the centre takes a new group, and the bond breaks afterwards", "points": ["the reactants' complex", "saddle 1", "intermediate 1", "saddle 2", "intermediate 2", "saddle 3", "intermediate 3", "saddle 4", "intermediate 4", {"point": "saddle 7", "what": "Between the two ends of its descents, Ge6–O5 breaks.", "unstable_mode_per_cm": "37i", "that_mode_mostly_changes": ["O5–Ge6"], "free_energy_at_25_C_kJ_per_mol": {"ωB97M-V": 23.3, "PBE0-D3(BJ)": 28.3, "r²SCAN-D4": 15.1, "LC-ωPBE-D3(BJ)": 29.1, "ωB97M-V in C-PCM": 37.6}, "energy_without_thermal_terms_by_ωB97M-V_kJ_per_mol": -54.4, "centre": "Ge6", "centre's_charge": 1.74, "centre's_neighbours": [{"atoms": "Ge6–O5", "group": "OH(Ge), which leaves", "length_ang": 2.699, "bond_order": 0.1, "charge": -0.83, "hydrogen_bonds_accepted": 1}, {"atoms": "Ge6–O7", "group": "OH", "length_ang": 1.783, "bond_order": 0.76, "charge": -0.88, "hydrogen_bonds_accepted": 0, "angle_from_the_leaving_atom": 172}, {"atoms": "Ge6–O8", "group": "OH₂", "length_ang": 1.945, "bond_order": 0.47, "charge": -0.68, "hydrogen_bonds_accepted": 0, "angle_from_the_leaving_atom": 82}, {"atoms": "Ge6–O9", "group": "OH", "length_ang": 1.797, "bond_order": 0.73, "charge": -0.82, "hydrogen_bonds_accepted": 1, "angle_from_the_leaving_atom": 79}, {"atoms": "Ge6–O10", "group": "O(C)", "length_ang": 1.895, "bond_order": 0.54, "charge": -0.61, "hydrogen_bonds_accepted": 0, "angle_from_the_leaving_atom": 76}, {"atoms": "Ge6–O14", "group": "O(C)", "length_ang": 1.911, "bond_order": 0.5, "charge": -0.61, "hydrogen_bonds_accepted": 0, "angle_from_the_leaving_atom": 78}]}, "the products' complex"], "barrier_at_25_C_kJ_per_mol": {"ωB97M-V": 54.0, "PBE0-D3(BJ)": 49.3, "r²SCAN-D4": 43.1, "LC-ωPBE-D3(BJ)": 59.7, "ωB97M-V in C-PCM": 69.6}}, "other_minima": [{"point": "intermediate 6", "what": "an adduct", "molecules": "Ge₂C₂H₈O₁₁ + 3 H₂O", "free_energy_at_25_C_kJ_per_mol": {"ωB97M-V": -8.7, "PBE0-D3(BJ)": -3.5, "r²SCAN-D4": -18.3, "LC-ωPBE-D3(BJ)": -2.8, "ωB97M-V in C-PCM": -7.4}, "energy_without_thermal_terms_by_ωB97M-V_kJ_per_mol": -91.1, "centre": "Ge6", "centre's_charge": 1.72, "centre's_neighbours": [{"atoms": "Ge6–O5", "group": "O(Ge), which leaves", "length_ang": 1.816, "bond_order": 0.65, "charge": -0.94, "hydrogen_bonds_accepted": 0}, {"atoms": "Ge6–O7", "group": "OH", "length_ang": 1.803, "bond_order": 0.71, "charge": -0.89, "hydrogen_bonds_accepted": 0, "angle_from_the_leaving_atom": 100}, {"atoms": "Ge6–O8", "group": "OH₂", "length_ang": 1.998, "bond_order": 0.42, "charge": -0.68, "hydrogen_bonds_accepted": 0, "angle_from_the_leaving_atom": 92}, {"atoms": "Ge6–O9", "group": "OH₂", "length_ang": 1.991, "bond_order": 0.42, "charge": -0.69, "hydrogen_bonds_accepted": 0, "angle_from_the_leaving_atom": 91}, {"atoms": "Ge6–O10", "group": "O(C)", "length_ang": 1.941, "bond_order": 0.46, "charge": -0.6, "hydrogen_bonds_accepted": 0, "angle_from_the_leaving_atom": 89}, {"atoms": "Ge6–O14", "group": "O(C)", "length_ang": 1.95, "bond_order": 0.47, "charge": -0.62, "hydrogen_bonds_accepted": 0, "angle_from_the_leaving_atom": 171}]}], "net_reaction": {"about": "That bond's reaction with the neutral reagent, between separate molecules in the continuum with no explicit water, each at 1 mol/L but for water, which is pure. Against eight measured equilibria, ωB97M-V's net reactions are 28 kJ/mol (109%) too favourable for the four in which HF replaces a borate's OH, and 6 (47%) off on average for the rest.", "smiles": "O=C(O)C(=O)O + [OH][Ge]([OH])([OH])[O][Ge]([OH])([OH])[OH] >> O=C(O)C(=O)[O][Ge]([OH])([OH])[OH] + [OH][Ge]([OH])([OH])[OH]", "free_energy_at_25_C_kJ_per_mol": {"ωB97M-V": 3.7, "PBE0-D3(BJ)": 5.3, "r²SCAN-D4": 2.7, "LC-ωPBE-D3(BJ)": 5.7, "CCSD(T)": 10.3, "ωB97M-V in C-PCM": 4.4}, "energy_without_thermal_terms_by_ωB97M-V_kJ_per_mol": 4.4}, "other_saddles_or_held_points": {"about": "These are the structures' own B3LYP-D4 energies, with no thermal terms, above the reactants' complex. None is on the paths above.", "list": [{"between": ["intermediate 6", "intermediate 3"], "is_a_saddle": true, "energy_kJ_per_mol": -5.1, "changing_bonds_ang": ["O–H 1.20", "O–H 1.22"]}, {"between": ["intermediate 1", "an adduct"], "is_a_saddle": true, "energy_kJ_per_mol": 39.6, "changing_bonds_ang": ["O–H 1.15", "O–H 1.28"]}, {"between": ["the products' complex", "an adduct"], "is_a_saddle": true, "energy_kJ_per_mol": 58.5, "changing_bonds_ang": ["O–Ge 2.56"]}]}, "starts_in_the_search": 7641, "doubts": ["Some of these results are doubtful; see the notes after them."], "series": ["Ge–OGe(OH)₃, with OH or F on the centre, in which what changes is the number of F groups on the centre", "Ge(OH)₃ bound to a bridge or a halogen, in which what changes is the group that leaves", "M(OH)₃–OM(OH)₃, in which what changes is the element M", "Ge(OH)₃–OGe(OH)₃ with each etchant"], "structures_ang": {"the separate cluster": ["O -1.713 0.677 0.645", "Ge -0.489 -0.357 1.429", "O 0.066 0.239 2.997", "O -1.063 -1.975 1.843", "O 0.837 -0.387 0.258", "Ge 0.955 0.186 -1.424", "O 2.352 1.255 -1.607", "O -0.570 0.955 -1.904", "O 1.410 -1.136 -2.508", "H -2.595 0.633 1.051", "H 0.411 1.146 2.950", "H -1.401 -2.460 1.071", "H 2.268 2.072 -1.087", "H -1.192 0.974 -1.143", "H 0.725 -1.821 -2.571"], "the reactants' complex": ["O -0.482 0.881 -3.217", "Ge -1.772 0.867 -2.010", "O -2.068 -0.768 -1.377", "O -3.259 1.537 -2.688", "O -1.457 2.001 -0.678", "Ge -0.189 2.154 0.538", "O -0.529 1.162 1.950", "O -0.201 3.829 1.107", "O 1.399 1.673 -0.131", "O 2.896 -0.417 0.322", "C 2.581 -1.499 -0.370", "O 3.199 -2.540 -0.245", "C 1.388 -1.378 -1.338", "O 1.566 -0.715 -2.376", "O 0.331 -1.980 -0.987", "O -2.336 -0.893 1.389", "O -0.291 -2.377 1.469", "O 1.310 -0.706 2.725", "H 1.536 -0.805 3.664", "H -1.220 -1.283 -1.335", "H -3.588 1.024 -3.446", "H 0.207 0.558 2.227", "H -0.211 4.473 0.379", "H 1.564 2.033 -1.020", "H 2.301 0.376 0.125", "H 0.256 0.266 -2.971", "H -1.185 -1.830 1.486", "H -2.416 -0.813 0.409", "H 0.025 -2.304 0.497", "H 0.361 -1.830 2.009", "H 2.153 -0.628 2.242", "H -1.866 -0.069 1.651"], "saddle 1": ["O -2.154 0.655 0.127", "Ge -1.286 -0.281 1.368", "O -0.988 0.932 2.627", "O -2.260 -1.618 1.997", "O 0.249 -0.902 0.725", "Ge 0.456 -2.362 -0.279", "O 0.081 -2.124 -2.010", "O -0.971 -3.342 0.236", "O 1.785 -3.412 0.235", "O 2.511 -1.222 -1.103", "C 3.014 -0.081 -0.903", "O 4.212 0.242 -0.980", "C 2.018 1.040 -0.559", "O 1.160 1.388 -1.369", "O 2.211 1.566 0.621", "O -2.353 -0.757 -2.099", "O 0.304 3.114 1.627", "O -0.892 2.750 -0.620", "H -1.485 1.958 -0.335", "H -0.634 0.552 3.449", "H -2.009 -2.423 1.483", "H 0.805 -1.623 -2.424", "H -1.451 -3.736 -0.510", "H 2.626 -2.994 -0.022", "H -0.161 2.432 2.172", "H -1.488 -1.223 -2.179", "H -2.412 -0.189 -2.883", "H -2.268 0.125 -0.725", "H -0.070 2.292 -1.013", "H 0.467 3.887 2.188", "H 1.518 2.240 0.904", "H -0.533 3.114 0.254"], "intermediate 1": ["O -1.824 0.728 1.131", "Ge -0.687 -0.313 2.039", "O 0.090 0.572 3.357", "O -1.644 -1.574 2.827", "O 0.614 -0.931 1.028", "Ge 0.783 -1.657 -0.599", "O 0.574 -0.705 -2.111", "O -0.952 -2.317 -0.778", "O 1.528 -3.280 -0.642", "O 2.728 -0.943 -0.545", "C 3.258 0.051 0.069", "O 4.465 0.200 0.261", "C 2.315 1.151 0.606", "O 2.362 1.527 1.767", "O 1.521 1.635 -0.317", "O -2.753 -0.570 -0.927", "O -0.504 3.068 0.557", "O -1.661 0.597 -2.922", "H -1.413 1.598 0.892", "H 0.904 1.007 3.032", "H -2.229 -2.039 2.206", "H 1.355 -0.151 -2.270", "H -1.147 -3.009 -0.126", "H 2.491 -3.214 -0.544", "H -0.366 3.614 1.348", "H -2.061 -1.356 -0.858", "H -2.446 -0.060 -1.765", "H -2.503 0.018 -0.142", "H -1.941 0.277 -3.794", "H -0.889 3.664 -0.107", "H 0.834 2.271 0.057", "H -0.803 0.140 -2.730"], "saddle 2": ["O -1.849 0.753 1.037", "Ge -0.727 -0.216 2.027", "O 0.032 0.741 3.306", "O -1.682 -1.442 2.870", "O 0.591 -0.896 1.075", "Ge 0.844 -1.648 -0.521", "O 0.579 -0.762 -2.058", "O -0.919 -2.371 -0.708", "O 1.526 -3.296 -0.515", "O 2.740 -0.956 -0.465", "C 3.262 0.072 0.108", "O 4.465 0.231 0.291", "C 2.310 1.187 0.593", "O 2.345 1.605 1.739", "O 1.521 1.627 -0.355", "O -2.741 -0.802 -0.948", "O -0.509 3.091 0.426", "O -1.737 0.172 -3.190", "H -1.443 1.613 0.764", "H 0.849 1.163 2.970", "H -2.274 -1.929 2.272", "H 1.321 -0.162 -2.234", "H -1.131 -3.042 -0.038", "H 2.490 -3.265 -0.411", "H -0.390 3.643 1.217", "H -1.850 -1.617 -0.817", "H -2.514 -0.355 -1.817", "H -2.527 -0.132 -0.242", "H -1.695 1.138 -3.252", "H -0.862 3.687 -0.256", "H 0.825 2.276 -0.015", "H -0.852 -0.108 -2.851"], "intermediate 2": ["O -1.741 1.281 0.476", "Ge -0.786 0.218 1.540", "O -0.049 1.151 2.857", "O -1.902 -0.926 2.276", "O 0.540 -0.577 0.683", "Ge 0.863 -1.230 -0.940", "O 0.565 -0.276 -2.415", "O -0.943 -1.971 -1.197", "O 1.454 -2.908 -1.001", "O 2.755 -0.624 -0.808", "C 3.305 0.363 -0.185", "O 4.505 0.452 0.049", "C 2.389 1.511 0.290", "O 2.405 1.906 1.445", "O 1.651 1.998 -0.675", "O -2.764 -0.171 -1.582", "O -0.277 3.598 0.072", "O -1.775 -3.333 0.936", "H -1.276 2.132 0.291", "H 0.783 1.567 2.555", "H -1.878 -1.810 1.836", "H 1.250 0.402 -2.527", "H -1.263 -2.532 -0.434", "H 2.418 -2.932 -0.884", "H -0.147 4.107 0.890", "H -1.666 -1.278 -1.387", "H -2.658 0.268 -2.440", "H -2.455 0.484 -0.908", "H -1.124 -3.964 1.285", "H -0.562 4.243 -0.596", "H 0.986 2.688 -0.348", "H -2.601 -3.835 0.844"], "saddle 3": ["O 1.823 2.379 -1.386", "Ge 0.390 2.184 -0.377", "O -0.928 3.208 -0.972", "O 0.746 2.693 1.308", "O -0.096 0.502 -0.284", "Ge -1.623 -0.379 -0.703", "O -2.883 -1.674 -0.640", "O -2.477 0.991 -1.519", "O -2.213 -0.023 1.172", "O -0.138 -2.063 0.111", "C 0.837 -2.043 -0.747", "O 2.021 -2.224 -0.503", "C 0.357 -1.740 -2.194", "O -0.785 -1.130 -2.279", "O 1.037 -2.080 -3.149", "O -0.318 0.703 2.835", "O 3.444 0.186 -1.401", "O 0.499 -1.789 2.425", "H 2.395 1.564 -1.383", "H -1.661 2.611 -1.254", "H 1.684 2.912 1.443", "H -2.778 -2.279 -1.391", "H -0.570 0.997 3.724", "H -2.741 -0.733 1.576", "H 1.459 -1.903 2.528", "H -3.424 0.823 -1.637", "H 3.793 0.032 -2.292", "H 0.144 1.463 2.397", "H 0.203 -1.966 1.255", "H -1.513 0.273 1.838", "H 3.024 -0.659 -1.149", "H 0.293 -0.834 2.647"], "intermediate 3": ["O 0.582 3.380 0.226", "Ge -0.313 2.087 -0.615", "O 0.326 1.820 -2.249", "O -2.064 2.443 -0.726", "O -0.213 0.740 0.479", "Ge 0.239 -1.003 0.234", "O -0.583 -1.555 1.776", "O -1.151 -1.308 -0.978", "O 1.943 -0.642 1.338", "O 1.461 -0.546 -1.249", "C 2.159 -1.528 -1.726", "O 2.956 -1.453 -2.647", "C 1.880 -2.878 -0.999", "O 0.992 -2.780 -0.058", "O 2.460 -3.903 -1.320", "O 2.753 1.859 1.289", "O -3.206 0.026 -0.440", "O -3.023 -0.430 2.057", "H 0.785 4.144 -0.339", "H 0.898 1.024 -2.228", "H -2.313 3.029 -1.460", "H -0.553 -2.519 1.873", "H -2.380 -0.562 -0.730", "H 1.792 -0.851 2.276", "H -3.240 -0.118 0.585", "H -1.293 -2.248 -1.167", "H -3.661 -1.074 2.402", "H 2.240 0.327 1.305", "H -2.145 -0.901 2.032", "H -2.923 0.975 -0.586", "H 2.074 2.477 0.938", "H 3.520 1.967 0.705"], "saddle 4": ["O -3.448 -1.223 -0.248", "Ge -1.716 -1.057 -0.590", "O -1.555 0.150 -1.874", "O -0.937 -2.604 -0.937", "O -1.058 -0.453 0.973", "Ge 0.770 -0.573 1.419", "O 0.712 -2.405 1.238", "O 0.493 -0.380 3.194", "O 0.859 1.522 1.303", "O 1.157 -0.335 -0.484", "C 2.404 -0.277 -0.801", "O 2.834 -0.171 -1.945", "C 3.354 -0.358 0.430", "O 2.716 -0.490 1.553", "O 4.566 -0.301 0.304", "O 0.508 -0.092 -3.566", "O -2.236 1.537 1.692", "O -0.985 2.455 -0.426", "H -3.996 -1.075 -1.037", "H -0.768 0.005 -2.477", "H -0.256 -2.759 -0.232", "H 1.596 -2.801 1.267", "H 1.355 -0.151 -3.068", "H 0.586 1.919 2.147", "H -1.191 1.747 -1.085", "H 1.326 -0.226 3.666", "H -1.967 2.119 0.922", "H 0.470 -0.903 -4.097", "H -0.946 3.295 -0.908", "H -3.200 1.408 1.639", "H -1.708 0.559 1.422", "H 0.263 1.916 0.606"], "intermediate 4": ["O -3.445 -1.311 -0.507", "Ge -1.713 -1.062 -0.740", "O -1.470 0.213 -1.932", "O -0.920 -2.600 -1.031", "O -1.070 -0.502 0.883", "Ge 0.820 -0.621 1.402", "O 0.813 -2.424 1.054", "O 0.449 -0.648 3.165", "O 0.799 1.426 1.413", "O 1.198 -0.335 -0.472", "C 2.451 -0.248 -0.777", "O 2.884 -0.113 -1.914", "C 3.391 -0.325 0.462", "O 2.744 -0.479 1.578", "O 4.602 -0.243 0.348", "O 0.598 -0.027 -3.582", "O -2.353 1.551 1.685", "O -0.770 2.448 -0.417", "H -3.978 -0.562 -0.824", "H -0.676 0.069 -2.532", "H -0.228 -2.731 -0.328", "H 0.524 -2.924 1.833", "H 1.433 -0.089 -3.066", "H 0.458 1.788 2.249", "H -1.006 1.751 -1.074", "H 1.100 -0.149 3.683", "H -2.036 2.150 0.976", "H 0.565 -0.839 -4.110", "H -0.501 3.230 -0.922", "H -3.309 1.462 1.548", "H -1.603 0.296 1.269", "H 0.248 1.846 0.675"], "saddle 5": ["O -1.461 0.560 2.681", "Ge -0.939 1.634 1.377", "O 0.078 2.914 2.044", "O -2.225 2.442 0.495", "O -0.038 0.645 0.160", "Ge -0.616 -0.051 -1.726", "O -0.864 -0.677 -3.430", "O -0.710 -1.689 -0.866", "O -2.323 0.550 -1.375", "O 1.316 -0.250 -1.937", "C 1.955 0.817 -2.294", "O 3.164 0.896 -2.459", "C 1.024 2.048 -2.507", "O -0.222 1.789 -2.284", "O 1.475 3.131 -2.856", "O -1.110 -2.018 1.617", "O 1.126 -2.167 2.515", "O 2.282 -0.282 1.061", "H -1.475 -0.376 2.377", "H 0.630 2.607 2.783", "H -2.444 1.852 -0.279", "H -1.778 -0.515 -3.708", "H -1.011 -1.913 0.595", "H -2.866 -0.181 -1.041", "H 1.653 -1.492 1.991", "H -1.009 -2.379 -1.477", "H 0.024 -2.151 2.083", "H -1.659 -2.800 1.793", "H 2.822 -0.584 0.311", "H 1.530 -3.036 2.347", "H 0.847 0.303 0.481", "H 2.825 0.375 1.528"], "intermediate 5": ["O -1.226 0.083 2.850", "Ge -1.432 1.056 1.400", "O -1.392 2.768 1.844", "O -2.935 0.729 0.549", "O -0.070 0.722 0.247", "Ge -0.117 0.473 -1.838", "O -1.803 1.183 -1.818", "O -0.680 -1.251 -1.411", "O -0.031 0.238 -3.649", "O 1.751 -0.042 -1.550", "C 2.608 0.930 -1.515", "O 3.813 0.804 -1.354", "C 1.952 2.331 -1.700", "O 0.670 2.275 -1.860", "O 2.626 3.352 -1.690", "O 0.303 -2.495 0.483", "O 1.913 -0.617 1.452", "O -1.606 -2.592 2.287", "H -1.374 -0.880 2.684", "H -0.569 3.023 2.294", "H -2.741 0.870 -0.417", "H -1.792 2.133 -2.012", "H -0.115 -1.960 -0.353", "H 0.844 -0.077 -3.921", "H -1.477 -3.222 3.016", "H -0.715 -1.799 -2.211", "H 1.995 -0.533 2.416", "H 0.989 -1.888 0.889", "H -2.489 -2.787 1.930", "H 2.812 -0.532 1.095", "H 0.716 0.300 0.695", "H -0.429 -2.596 1.168"], "saddle 6": ["O -1.442 -0.554 2.760", "Ge -1.641 0.872 1.731", "O -1.921 2.126 2.963", "O -3.030 0.768 0.641", "O -0.229 1.189 0.700", "Ge -0.463 -0.017 -2.151", "O -0.272 -0.503 -3.861", "O -1.012 -1.545 -1.315", "O -2.049 0.815 -1.872", "O 1.268 -0.329 -1.365", "C 2.132 0.657 -1.430", "O 3.267 0.607 -1.002", "C 1.543 1.918 -2.110", "O 0.317 1.742 -2.490", "O 2.199 2.936 -2.245", "O -0.529 -2.538 1.096", "O 2.051 0.433 2.168", "O 1.849 -1.765 0.824", "H -1.159 -1.338 2.231", "H -2.102 2.995 2.570", "H -2.723 0.768 -0.305", "H -0.562 -1.420 -3.994", "H -0.780 -2.217 0.183", "H -2.022 1.744 -2.155", "H 1.979 -0.957 1.433", "H -1.964 -1.667 -1.460", "H 1.900 0.405 3.127", "H -0.744 -3.483 1.140", "H 1.716 -1.367 -0.081", "H 2.896 0.896 2.046", "H 0.609 1.002 1.179", "H 0.920 -2.175 1.045"], "the products' complex": ["O -0.859 0.054 2.949", "Ge -0.014 1.267 1.989", "O 0.380 2.484 3.222", "O 1.390 0.718 1.076", "O -1.126 1.947 0.761", "Ge -0.176 0.297 -2.424", "O 0.029 0.050 -4.173", "O 0.037 1.936 -1.719", "O -2.017 0.347 -2.445", "O 1.766 -0.120 -2.108", "C 1.982 -1.023 -1.213", "O 3.075 -1.413 -0.821", "C 0.666 -1.621 -0.653", "O -0.398 -1.119 -1.220", "O 0.624 -2.474 0.215", "O -2.908 0.257 -0.061", "O 3.092 -1.156 2.028", "O -1.991 -1.821 1.264", "H -1.273 -0.650 2.393", "H 0.971 3.176 2.883", "H 1.985 0.088 1.559", "H 0.964 -0.064 -4.408", "H 0.975 2.160 -1.599", "H -2.373 1.083 -2.967", "H 3.946 -0.808 2.326", "H -0.678 2.045 -0.121", "H -2.626 0.246 -1.058", "H -2.620 -0.613 0.365", "H -2.569 -2.516 1.615", "H 3.245 -1.447 1.106", "H -2.294 0.964 0.346", "H -1.204 -2.272 0.890"], "saddle 7": ["O -2.561 1.315 1.134", "Ge -0.870 1.249 1.615", "O -0.805 1.171 3.383", "O 0.063 2.703 1.161", "O -0.216 -0.228 0.860", "Ge -0.978 -0.853 -1.653", "O -1.248 -1.299 -3.358", "O -0.950 -2.652 -0.912", "O -2.568 -0.507 -0.890", "O 0.913 -0.976 -1.702", "C 1.540 0.157 -1.885", "O 2.742 0.275 -2.007", "C 0.575 1.374 -1.934", "O -0.674 1.028 -1.792", "O 0.979 2.511 -2.083", "O -1.262 -2.623 1.576", "O 2.799 2.183 0.830", "O 2.378 -0.472 1.289", "H -2.699 0.686 0.380", "H 0.001 1.575 3.746", "H -0.198 3.059 0.294", "H -2.194 -1.352 -3.566", "H -1.075 -2.739 0.127", "H -3.044 -1.316 -0.640", "H 2.963 2.280 -0.121", "H -0.173 -3.182 -1.167", "H -0.861 -1.720 1.609", "H -0.659 -3.201 2.069", "H 2.800 -0.998 0.593", "H 1.853 2.432 0.941", "H 0.776 -0.345 0.995", "H 2.651 0.464 1.107"], "intermediate 6": ["O -0.940 3.554 1.395", "Ge -0.741 2.073 0.435", "O 0.792 2.375 -0.401", "O -2.068 1.871 -0.752", "O -0.830 0.705 1.529", "Ge -0.283 -1.021 1.394", "O -0.793 -1.647 3.006", "O -2.025 -1.573 0.586", "O 1.520 -0.537 2.087", "O 0.346 -0.646 -0.404", "C 0.919 -1.620 -1.027", "O 1.394 -1.546 -2.153", "C 0.955 -2.932 -0.193", "O 0.416 -2.794 0.980", "O 1.445 -3.958 -0.634", "O 2.905 1.164 0.795", "O -2.476 -0.621 -1.743", "O 1.009 1.200 -2.808", "H -1.662 3.484 2.040", "H 0.846 1.933 -1.297", "H -2.122 2.609 -1.382", "H -1.201 -0.938 3.526", "H -2.180 -2.532 0.609", "H 2.102 0.116 1.537", "H -3.404 -0.712 -2.007", "H -2.219 -1.249 -0.371", "H 1.761 1.537 -3.317", "H 2.076 -1.298 2.327", "H 1.193 0.243 -2.675", "H -2.361 0.332 -1.502", "H 2.193 1.672 0.328", "H 3.432 0.754 0.092"]}, "notes_on_the_results": {"doubts": ["For saddle 6: the surface is so flat that the vibrations don't confirm it as a saddle."]}, "run_times": ["search by a learned potential (OrbMol-v2) plus a model of solvation (32 atoms): 1,027 s on 32 vCPUs (AMD EPYC).", "convergence of saddles, with the descents to their ends, by B3LYP-D4 in C-PCM water, in PySCF, 10 runs (32 atoms): 598 to 2,469 s each on 16 vCPUs (AMD EPYC, Intel Xeon).", "relaxation of the lowest candidates by B3LYP-D4 in C-PCM water, in PySCF, 8 runs (32 atoms): 872 to 1,351 s each on 16 vCPUs (AMD EPYC, Intel Xeon).", "vibrations by B3LYP-D4 in C-PCM water, in PySCF, 15 runs (32 atoms): 1,184 to 2,462 s each on 32 vCPUs (AMD EPYC, Intel Xeon).", "def2-TZVPD single points in PySCF, in four functionals in SMD water, and in ωB97M-V also in C-PCM and a vacuum, 16 runs (32 atoms): 747 to 1,361 s each on 16 vCPUs (AMD EPYC, Intel Xeon).", "search by a learned potential (OrbMol-v2) plus a model of solvation, 3 runs (14 to 17 atoms): 130 to 627 s each on 16 vCPUs (AMD EPYC).", "relaxation of the lowest candidates by B3LYP-D4 in C-PCM water, in PySCF, 2 runs (14 to 15 atoms): 191 to 366 s each on 8 vCPUs (AMD EPYC, Intel Xeon).", "vibrations by B3LYP-D4 in C-PCM water, in PySCF, 3 runs (14 to 17 atoms): 169 to 256 s each on 16 vCPUs (AMD EPYC, Intel Xeon).", "relaxation of the lowest candidates by B3LYP-D4 in C-PCM water, in PySCF, 4 runs (8 to 17 atoms): 86 to 210 s each on 4 vCPUs (AMD EPYC, Intel Xeon).", "search by a learned potential (OrbMol-v2) plus a model of solvation, 2 runs (8 to 9 atoms): 61 to 198 s each on 4 vCPUs (AMD EPYC, Intel Xeon).", "vibrations by B3LYP-D4 in C-PCM water, in PySCF, 2 runs (8 to 9 atoms): 72 to 126 s each on 4 vCPUs (AMD EPYC).", "def2-TZVPD single points in PySCF, in four functionals in SMD water, and in ωB97M-V also in C-PCM and a vacuum, 5 runs (8 to 17 atoms): 79 to 489 s each on 4 vCPUs (AMD EPYC)."]}